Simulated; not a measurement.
{"formula": "LaYGa6", "space_group": "P4/mmm", "property": "Bader charges", "method": {"name": "r²SCAN, with Bader's analysis of the density", "program": "our DFT code", "known_error": "In our tests on over 100 crystals, our DFT code's and VASP's mean charges of an element differed by 0.01 e in the median, and by about 0.3 e at most, in perchlorates, where our DFT code's match a calculation with all the electrons."}, "notes": ["Sites are numbered by element in the order of the structure's list, and are given only where an element's atoms differ by 0.05 e or more.", "A Bader charge is not an oxidation state: in a salt it's usually smaller, and in an alloy it also counts how the atoms share the space.", "Our own script averages the atoms' charges, and gives any maximum of the density on a bond between two like atoms of a non-metal or metalloid to those atoms.", "Electrons between the atoms, as in an electride, count as an atom's unless the density has a maximum there."], "caution": "The crystal's structure or ground state is in some doubt; see the notes after the results.", "structure": {"cell": {"a": 4.354, "c": 8.689}, "sites": [["La", "1a", 0, 0, 0], ["Y", "1b", 0, 0, 0.5], ["Ga", "1c", 0.5, 0.5, 0], ["Ga", "1d", 0.5, 0.5, 0.5], ["Ga", "4i", 0, 0.5, 0.2593]], "relaxed_in": "r²SCAN", "starting_structure": "a guess, made by putting other elements into another crystal's structure, and relaxing or resizing it with learned potentials"}, "values": {"mean_charges_e": {"La": 1.22, "Y": 1.49, "Ga": -0.45}, "charges_of_unlike_sites_e": {"Ga1": -0.39, "Ga2": -0.48, "Ga3": -0.46}, "mean_basin_volumes_Å3": {"La": 21.2, "Y": 15.6, "Ga": 21.3}}, "ground_state": {"method": "r²SCAN", "program": "our DFT code", "energy_above_hull_meV_per_atom": 143, "magnetic_order": "none"}, "notes_on_the_results": {"notes": ["The remaining notes are on the crystal's structure and ground state.", "Another structure of this formula, one from OQMD in space group P-6m2, lies 108 meV per atom below the crystal."]}, "run_times": {"this_property": ["Our DFT code, r²SCAN single point with Bader charges (8 atoms, 512 k-points): 30 s on 4 vCPUs (Intel Xeon)."]}}